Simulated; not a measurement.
{"formula": "Sr3GeO5", "space_group": "P4/ncc", "property": "point defect", "of": {"defect": "Cl on O's site", "site": ["O", "4c", 0.25, 0.25, 0.2079]}, "method": {"name": "r²SCAN supercell at one k-point, searched from several starting structures in PBEsol, corrected for its size, and set against HSE06's band edges", "program": "VASP 6.6.1, with our DFT code for the band edges and the permittivity, and pydefect 0.10.1 for the correction"}, "notes": ["Charges from +1 to −1 were calculated, in a supercell of 72 atoms whose images lie 10.0 Å apart. There, at one mean-value k-point, away from Γ, VASP relaxed twelve defect structures with PBEsol, and then, with r²SCAN, the best at each charge that the defect held. A relaxation stops, often at its first step in the second functional, once it is predicted to gain under 4 meV more in the first or 8 meV in the second, and that gain is counted. One that runs out of steps may have up to 50 meV left. The size correction (after Kumagai and Oba) uses a static permittivity of 11.0 to 14.0 by axis. Of two sites it is on the one that is lowest at a charge of +1, by 2.71 eV in PBEsol. Its other charges were started only there, and on another site its levels may differ.", "The remaining notes are on the crystal's structure and ground state.", "The gap in r²SCAN is typically 20 to 30% too narrow, by our tests."], "caution": "Some of these results are doubtful; see the notes after them.", "values": {"host_band_gap_eV": 4.62, "stable_charges": null, "transition_levels": [{"charges": "+1/0", "above_valence_band_eV": null, "below_conduction_band_eV": null}, {"charges": "0/-1", "above_valence_band_eV": null, "below_conduction_band_eV": null}], "formation_energy_with_fermi_level_at_valence_band_top_eV": {"+1": -2.5, "0": null, "-1": 5.73}, "formation_energy_with_fermi_level_in_mid_gap_eV": -0.18, "growth_for_these_energies": {"favours_the_defect": "most", "chemical_potentials_from_elements_at_0_K_eV": {"Cl": -3.23, "O": -3.66}, "in_equilibrium_with": ["the phases into which the crystal would decompose, in its place", "elemental Ge", "solid SrO from the Materials Project", "solid Sr₂GeO₄ from the Materials Project", "solid Sr₄OCl₆ from the Materials Project"]}, "unpaired_electrons": {"+1": 0, "0": 1, "-1": 0}}, "structure": {"origin_choice": 2, "cell": {"a": 7.073, "c": 11.117}, "sites": [["Sr", "4c", 0.25, 0.25, -0.0114], ["Sr", "8f", 0.0559, 0.9441, 0.25], ["Ge", "4b", 0.75, 0.25, 0], ["O", "4c", 0.25, 0.25, 0.2079], ["O", "16g", 0.163, 0.5755, 0.4023]], "relaxed_in": "r²SCAN", "starting_structure": "a calculated one from the Materials Project"}, "ground_state": {"method": "r²SCAN", "program": "our DFT code", "energy_above_hull_meV_per_atom": 6, "magnetic_order": "none"}, "notes_on_the_results": {"notes": ["Aligned by the mean electrostatic potential, HSE06's valence-band top lies 0.75 eV below r²SCAN's, and its conduction-band bottom 0.21 eV above r²SCAN's, whose gap is 3.67 eV with the supercell's settings. Unless it is said below, a deep level stays put while those edges move, so its depth changes by that edge's shift.", "The charges' crossing (+1/−1) lies 4.11 eV above the valence-band top.", "At a charge of +1, it has 6 Sr at 2.83 to 3.29 Å and 8 O at 3.24 to 3.37 Å, where O had 6 Sr at 2.44 to 3.12 Å and 8 O at 3.22 to 3.40 Å. At a charge of −1, it has 6 Sr at 2.86 to 3.30 Å and 7 O at 3.18 to 3.41 Å, where O had 6 Sr at 2.44 to 3.12 Å and 7 O at 3.22 to 3.40 Å, and one O atom has moved 0.8 Å away from the defect's site. At a charge of 0 the defect has the localised electron. 31% of its orbital is on one Ge, with 51% in all on three O nearby. The Ge's 4 bonds to O, of 1.77 Å, lengthen by between 0.06 and 0.13 Å. The Ge moves 0.31 Å relative to those neighbours.", "These energies put the crystal 6 meV per atom above its competing phases of other formulas, which is within the functional's error, so it is taken as level with them, which narrows the chemical potentials' range or fixes them.", "The following capture's numbers are only for information, and aren't settled, since the energy of one of its two charges isn't. At a charge of 0 the defect can capture a hole from the valence-band top, which frees 3.94 eV. The atoms then move, by 5.3 amu^½ Å in mass-weighted distance, and give 2.18 eV to phonons, so the emission peaks at 1.76 eV. Of that relaxation, 0.36 eV is the correction for the cell's size, mostly for the ions' polarisation beyond it. The motion and its forces are only those within the cell. By the forces that set off that motion, the phonons' mean energy is 50 meV, and so the Huang–Rhys factor is 44. That makes the band 0.78 eV wide at half its height in the cold, and 0.90 eV at 300 K. The two states' parabolas cross 0.36 eV up, which is the classical barrier to capture without light. Any error in HSE06's gap passes into these energies.", "At a charge of −1 the extra electrons spread widely from each of the search's usual starting structures that settled in PBEsol, whose conduction band lies too low. So four distorted starting structures were relaxed again at a k-point where that band lies 0.88 eV higher. The lowest structure that kept those electrons localised was relaxed in r²SCAN at the usual k-point, and kept them there too.", "At a charge of 0 the electron is loosely trapped. In our tests such ones came out up to 1.1 eV deeper than in HSE06, so that charge's energy and levels aren't settled.", "These numbers aren't settled, and are only for information. The charges that came out stable are +1, 0 and −1. With the Fermi level at the valence-band top, the formation energy came out at 1.44 eV at a charge of 0. A localised carrier's energy is from an orbital of the distorted cell without it, and moves with its band edge from r²SCAN to HSE06. Counted from the valence-band top, the runs put the level (+1/0) at 3.94 eV and the level (0/−1) at 4.29 eV.", "Cl₂ and O₂ are taken as no richer than at 1000 K and 1 bar, and all else is at 0 K. With the Fermi level less than 2.50 eV above the valence-band top its energy is below zero, so it would form until it had pushed the Fermi level back.", "Only the nearest neighbours are listed, so longer bonds may be left out. HSE06 often makes so wide a gap too narrow, by a few tenths of an eV or, in the widest, by over 2 eV, so levels may lie further from one edge or both than is given, and one just inside the true gap may be missed. The edges' error also passes into the formation energies of charged states, and of those with a shallow or localised carrier.", "The remaining notes are on the crystal's structure and ground state.", "The crystal's relaxation moved far from the starting structure."], "on_the_method": {"known_error": "Twenty donors' levels were 0.15 eV from measured ones on average, but the seven deeper than 0.1 eV were 0.4 off and the worst 1.4; formation energies were 0.5 eV off for Schottky and Frenkel pairs, nearly all in halides, and a like calculation of neutral oxygen vacancies was 0.8 eV off."}}, "run_times": {"this_property": ["Our DFT code, r²SCAN single point (36 atoms, 16 k-points): 11 s on 4 vCPUs (AMD EPYC).", "Our DFT code, HSE06 single point with band energies (36 atoms, 18 k-points, bands at 1 k-point): 2.1 min on 16 vCPUs (AMD EPYC).", "Our DFT code, r²SCAN single point with band energies (36 atoms, 32 k-points, bands at 4 k-points): 17 s on 4 vCPUs (AMD EPYC).", "Our DFT code, r²SCAN DFPT Γ-point phonons, permittivity and Born charges with their ground state (36 atoms, 16 k-points, further k-points of its own for the field's response): 82 s on 16 vCPUs (AMD EPYC).", "pydefect, finite-size charge corrections, 15 runs: 2 to 3 s each on 4 vCPUs, summing to 33 s.", "Its runs, timed or not, include those on the perfect crystal, and any on an element, but not those behind its hull of competing phases."]}}